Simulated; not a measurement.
{"formula": "Ho5Ir3", "space_group": "P4/ncc", "property": "relaxed structure and formation energy", "method": {"name": "r²SCAN", "program": "our DFT code", "known_error": "On compounds of trivalent lanthanides with 4f in the core in our tests, it missed measured volumes by 1.5% and five formation enthalpies by 0.1 eV per atom on average. Its competing phases and elements may have used any of our builds. Put on one zero, their energies agreed within 0.13 meV per atom in nine of ten, but about one magnetic run in fifty ended in another state."}, "notes": ["A learned potential took the relaxation's first steps, and DFT finished it. No distortion of lower symmetry was looked for, except any that an order of spins or orbitals brings, so the crystal may be unstable against one.", "The values with spin–orbit coupling rest on a further run, with no atom moved. All the others leave it out. The coupling's change in the states at the Fermi level is from a coarse mesh of k-points, which in our tests left it up to 0.06 per eV per atom off.", "The hull is built from a list of measured and predicted phases of these elements, in the same method. Most of those were relaxed by a learned potential and then loosely by DFT, which in a few left the potential's cell as it was.", "The states at the Fermi level are averaged over about 0.1 eV.", "A label such as Ho1 counts that element's sites, in the structure's order.", "Ho is calculated as trivalent, with its 4f electrons held in the core, so their moment and levels are left out. Its PAW file is pslibrary's, regenerated with an added f projector that was set by agreement with VASP.", "Its values with spin–orbit coupling are our DFT code's without it, plus the changes that VASP finds in r²SCAN, since our DFT code can't add it with our PAW files that hold 4f electrons in the core."], "caution": "Some of these results are doubtful; see the notes after them.", "values": {"formation_energy_eV_per_atom": -0.92, "energy_above_hull_meV_per_atom": 0, "band_gap_eV": 0.0, "states_at_fermi_level_per_eV_per_atom": 0.58, "unenhanced_sommerfeld_coefficient_mJ_per_K2_per_mol_of_atoms": 1.36, "density_g_per_cm3": 12.73, "volume_Å3_per_atom": 22.86, "magnetic_order_without_4f_moments": "none", "formation_energy_with_spin_orbit_eV_per_atom": -0.929, "band_gap_with_spin_orbit_eV": 0.0, "states_at_fermi_level_with_spin_orbit_per_eV_per_atom": 0.59, "dimensions_of_bonding": 3, "is_polar": false, "nearest_neighbours_Å": {"Ho–Ir": 2.82}, "neighbours": {"Ho1": "4 Ir at 2.82 Å and 6 Ho (2 at 3.16 and 4 at 3.36 Å)", "Ho2": "5 Ir at 2.84 to 3.11 Å and 8 Ho at 3.36 to 3.69 Å", "Ir1": "8 Ho (4 at 2.89 and 4 at 2.91 Å) and 2 Ir at 3.16 Å", "Ir2": "8 Ho at 2.82 to 3.11 Å"}, "lowest_mixture_of_other_formulas": [{"formula": "Ho12Ir7", "space_group": "P2_1/c", "share_of_atoms": 0.891, "formation_energy_eV_per_atom": -0.888, "structure_is_by_analogy": true}, {"formula": "Ho4Ir3", "space_group": "R-3m", "share_of_atoms": 0.109, "formation_energy_eV_per_atom": -0.953, "structure_is_from": "Alexandria"}], "energy_above_that_mixture_meV_per_atom": -24}, "structure": {"origin_choice": 2, "cell": {"a": 10.757, "c": 6.321}, "sites": [["Ho", "4b", 0.75, 0.25, 0], ["Ho", "16g", 0.0418, 0.1617, 0.1167], ["Ir", "4c", 0.25, 0.25, 0.3699], ["Ir", "8f", 0.0966, 0.9034, 0.25]], "relaxed_in": "r²SCAN", "before_relaxation": {"source": "a calculated one from the Materials Project", "space_group": "P4/ncc", "origin_choice": 2, "cell": {"a": 10.769, "c": 6.332}, "sites": [["Ho", "4b", 0.75, 0.25, 0], ["Ho", "16g", 0.0419, 0.1617, 0.1161], ["Ir", "4c", 0.25, 0.25, 0.3694], ["Ir", "8f", 0.0965, 0.9035, 0.25]]}}, "notes_on_the_results": {"notes": ["The formation energy is relative to hcp Ho (with weak ferromagnetic 5d moments in r²SCAN; another order or stacking of that metal may lie slightly lower) and fcc Ir.", "Learned potentials relaxed some other structures of this formula and put them higher, and DFT didn't calculate them, so one may still be lower. The nearest is in space group P6_3/mcm, and is estimated to lie about 45 meV per atom higher.", "The relaxed crystal is itself among the listed phases, one from the Materials Project, and the Materials Project or the COD lists a sample in its space group.", "Formation energies here have false steps from one lanthanide to the next. The energy above the hull mostly cancels these steps. These calculations overstate the lanthanides' contraction.", "No lower state came from starting with parallel spins.", "In r²SCAN the crystal came out without moments, but a metal with much Ho can have a lower state with weak 5d moments, as the element has. Its formation energy, and any height above the hull, would then be slightly too high."]}, "run_times": {"relaxation_and_ground_state": ["The learned potential PET-OMat, first guess at the structure, which DFT may not use (32 atoms): 8 s on 4 vCPUs (Intel Xeon).", "Our DFT code, r²SCAN single point (32 atoms, 16 k-points, spin-polarised): 1.8 min on 4 vCPUs (Intel Xeon).", "Our DFT code, r²SCAN single point, 4 runs (32 atoms): from 8 s (54 k-points, light settings) to 27 s (128 k-points) on 16 vCPUs (AMD EPYC), summing to 82 s.", "Our DFT code, r²SCAN relaxation (32 atoms, 54 k-points, 5 steps): 32 s on 16 vCPUs (AMD EPYC).", "Our DFT code, r²SCAN single point with band energies (32 atoms, 72 k-points, bands at 60 k-points): 42 s on 16 vCPUs (AMD EPYC)."]}}